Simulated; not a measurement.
{"formula": "Ca2NiN2", "space_group": "I4/mmm", "property": "magnetic ground state among collinear orders", "method": {"name": "r²SCAN", "program": "dft", "known_error": "On insulators without a U in our tests, it told rightly whether a magnet has a net moment or is an antiferromagnet in 124 of 135, missed measured ordered moments by 0.4 μB on average, and gave an order to 9 of 22 that really have none."}, "notes": ["The moments are spins alone, and a site's is that within a sphere whose radius is about 0.4 of its atom's shortest bond."], "caution": "Some of these results are doubtful; see the notes after them.", "values": {"magnetic_order": "antiferromagnetic", "kind_of_order_is_decided_in_this_method": true, "net_moment_μB_per_formula_unit": 0.0, "site_moments_μB": {"Ni": [1.09, -1.09], "N": [0.28, -0.28]}, "list_of_orders": [{"order": "the ground state's order (spins opposed in all of the Ni–Ni pairs at 3.56 Å and half at 6.54 Å)", "energy_meV_per_magnetic_atom": -61}, {"order": "spins opposed in half of the Ni–Ni pairs at 3.56 Å and half at 6.54 Å", "energy_meV_per_magnetic_atom": -56}, {"order": "spins opposed in none of the Ni–Ni pairs at 3.56 Å and all at 6.54 Å", "energy_meV_per_magnetic_atom": -18.2}, {"order": "parallel spins", "energy_meV_per_magnetic_atom": 0}]}, "structure": {"cell": {"a": 3.558, "c": 12.084}, "sites": [["Ca", "4e", 0, 0, 0.3473], ["Ni", "2a", 0, 0, 0], ["N", "4e", 0, 0, 0.1444]], "relaxed_in": "r²SCAN", "starting_structure": "a measured one from the Crystallography Open Database"}, "ground_state": {"method": "r²SCAN", "program": "dft", "energy_above_hull_meV_per_atom": 0}, "notes_on_the_results": {"notes": ["By their coarse meshes of k-points, the list's energies can be several meV off.", "Spins are opposed in all of the Ni–Ni pairs at 3.56 Å and in none at 5.03 Å. The spins form alternating (110) layers, 2.5 Å apart.", "This is the lowest state found from five collinear starts. The list's distances and energies, per Ni, are from rougher runs with fewer k-points, on the structure relaxed from parallel spins. With the full k-points, and relaxed only where that promised a gain, this state lies 61 meV per Ni below parallel spins. The list leaves out the state without moments, which lies at +480.", "Without a U, the gap in r²SCAN of a compound with moments on an open d shell can be several times too narrow."]}}